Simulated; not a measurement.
{"formula": "Rb2Cu3NpF12", "space_group": "C2", "property": "band gap", "method": {"name": "HSE06, without phonons or spin–orbit coupling", "program": "dft", "known_error": "We have no test on such magnets, and in our tests on four magnetic dioxides of actinides HSE06 missed the measured gap by 0.3 eV on average."}, "notes": ["Whether the gap is direct is judged in the zone of the magnetic cell, which is twice as large as the crystal's primitive cell and folds its bands.", "Excitations within a partly filled d shell can absorb light far below this gap.", "Spin–orbit coupling, which is left out, splits a partly filled f shell, and may change this gap markedly.", "The remaining notes are on the crystal's structure and ground state.", "A partly filled 5f shell has several states in r²SCAN, and a calculation can end in one that is up to 0.1 eV per atom above the lowest, with another gap and another ranking of the magnetic orders. An order of the 5f electrons can distort a crystal far more here than it really does: in our tests it strained a cubic one by 3.5%.", "The ground state's moments on neptunium are the spins alone, without the orbital moments that spin–orbit coupling brings. The real moments on neptunium, and their order, may be quite different, or they may vanish.", "r²SCAN puts the filled 5f levels of neptunium too high and the empty ones too low, so the real gap may be much wider than r²SCAN's, as it was by 1.5 to 2 eV in our tests of three dioxides.", "r²SCAN+rVV10 can choose the wrong magnetic order, or give one to a crystal that really has none."], "caution": "Some of these results are doubtful; see the notes after them.", "structure": {"cell": {"a": 12.186, "b": 7.099, "c": 7.637, "beta": 122.48}, "sites": [["Rb", "4c", 0.1097, 0, 0.3253], ["Cu", "2a", 0, 0.5283, 0], ["Cu", "4c", 0.2443, 0.2832, 0.9877], ["Np", "2b", 0, 0.5353, 0.5], ["F", "4c", 0.0725, 0.3382, 0.9175], ["F", "4c", 0.0959, 0.7242, 0.9799], ["F", "4c", 0.1145, 0.5689, 0.3568], ["F", "4c", 0.1256, 0.7788, 0.6605], ["F", "4c", 0.1367, 0.2979, 0.6309], ["F", "4c", 0.2135, 0.0342, 0.0361]], "relaxed_in": "r²SCAN+rVV10", "starting_structure": "a calculated one from the Alexandria database"}, "values": {"band_gap_eV": 3.94, "gap_type": "direct", "least_direct_gap_eV": 3.94, "band_gap_with_spin_orbit_eV": null}, "ground_state": {"method": "r²SCAN+rVV10", "program": "dft", "energy_above_hull_meV_per_atom": 71, "band_gap_eV": 0.85, "band_gap_with_spin_orbit_eV": 0.65, "magnetic_order": "antiferromagnetic", "kind_of_order_is_decided_in_this_method": false}, "notes_on_the_results": {"notes": ["HSE06's state is the lower of two that were found with the d or f orbitals filled differently, by 5 meV per atom.", "HSE06 with spin–orbit coupling isn't set up here for magnets. The change that the coupling makes in r²SCAN+rVV10 would leave a gap of 3.74 eV, but what it does to this partly filled shell there needn't hold in HSE06.", "The remaining notes are on the crystal's structure and ground state.", "The crystal's relaxation began in space group R-3m with 18 atoms in the primitive cell, and didn't keep that symmetry.", "The magnetic order is undecided, since the states that were compared may fill their orbitals differently.", "An earlier run with moments ended about 48 meV per atom below the ground state that is given, in a state of the electrons that the final runs didn't find again. So the crystal's energy is probably too high by about that, and the differences between its magnetic orders are in doubt.", "The ground state's band edges weren't searched for again with spin–orbit coupling, so its gap with that may be too wide.", "A run with spin–orbit coupling can settle in several states, so it was started both afresh and from the saved density of a run without the coupling. The start from the density gives the values with the coupling, since it ended 143 meV per Np atom below the fresh start, which had a gap of 0.54 eV. These starts can't rule out a still lower state. Each run that read the density was on the DFT code, and its time includes a repeat of the run that saved it."]}, "run_times": {"this_property": ["HSE06 single point with band energies, 2 runs (36 atoms, 18 k-points, bands at 9 k-points, spin-polarised): 11 to 16 min each on 32 vCPUs (AMD EPYC).", "PBEsol+U single point, 2 runs (36 atoms, 4 k-points, spin-polarised): 17 to 49 s each on 4 vCPUs (AMD EPYC).", "PBEsol+U search for the lowest filling of the orbitals (36 atoms, 4 k-points, spin-polarised, light settings): 5.3 min on 4 vCPUs (AMD EPYC).", "Together these used 15 vCPU-hours."]}}